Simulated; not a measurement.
{"formula": "BiInTe2", "space_group": "R3m", "property": "surface energy and work function", "of": {"face": "(0 0 0 1)", "terminations": ["half a plane of In, with Te at 2.00 Å beneath it as cut", "half a plane of In, with Te at 2.39 Å beneath it as cut"]}, "method": {"name": "r²SCAN+rVV10 on a slab", "program": "dft", "known_error": "In our r²SCAN tests, work functions were 0.2 eV too low on average and up to 0.7 (37 faces of 16 crystals), and five elements' mean surface energies within 21% of measurement; compounds' are untested."}, "notes": ["The surface stress is rough: in our test on one face of a metal, it went from 0.8 to 1.9 N/m with the mesh and the thickness.", "The cut leaves half of one plane on each side, and a face that ends in a whole plane can have very different values.", "The cut breaks 17.8 In–Te (3.24 to 3.49 Å) bonds per nm², for the two new faces together.", "The slab's two sides differ, so its energy and stress are their means, and any pair of numbers is in the order of the terminations.", "The slab is bare and stoichiometric. A learned potential (PET-OMat) chose its cut and starting positions, from which r²SCAN+rVV10 relaxed it, with its middle held. A reconstruction may have been missed, and no other thickness was tried.", "The values leave out spin–orbit coupling."], "caution": "Some of these results are doubtful; see the notes after them.", "structure": {"cell": {"a": 4.412, "c": 24.324}, "sites": [["Bi", "3a", 0, 0, 0], ["In", "3a", 0, 0, 0.1724], ["Te", "3a", 0, 0, 0.4075], ["Te", "3a", 0, 0, 0.5879]], "relaxed_in": "r²SCAN+rVV10", "starting_structure": "a calculated one from the Alexandria database", "slab": {"atoms": 16, "thickness_A": 16.2, "surface_cell": {"a": 4.41, "b": 7.64, "gamma": 90.0}}}, "values": {"mean_surface_energy_J_per_m2": 0.29, "work_function_eV": null, "mean_tensile_surface_stress_averaged_over_directions_N_per_m": 0.1, "outer_atoms_move_out_from_slab_middle_A": [{"In": -0.24}, {"In": -0.48}]}, "ground_state": {"method": "r²SCAN+rVV10", "program": "dft", "energy_above_hull_meV_per_atom": 90, "magnetic_order": "none"}, "notes_on_the_results": {"notes": ["The crystal has next to no gap, but the slab has one of 0.75 eV, and its Fermi level is taken at the middle of that. So its levels are unreliable, and aren't given as values.", "The atoms of so soft a crystal can stay where the learned potential left them, with forces under the limit, so the outer atoms' moves are unsure.", "The remaining notes are on the crystal's structure and ground state.", "Another structure of this formula, one built by analogy with a form of TlBiTe₂, in space group R-3m, lies 45 meV per atom below the crystal.", "The ground state's bands, in r²SCAN+rVV10, touch or overlap only slightly, and that functional can close a real gap."]}, "run_times": {"this_property": ["The learned potential PET-OMat, first guess at the structure, which DFT may not use (4 atoms): 9 s on 4 vCPUs (AMD EPYC).", "The learned potential PET-OMat, screening and relaxations of candidate slabs, 3 runs (at most 112 atoms): from 43 s (1 face) to 2.4 min (12 faces) on 16 vCPUs (AMD EPYC), summing to 3.9 min.", "r²SCAN+rVV10 relaxation in a fixed cell, 5 runs (cell with vacuum): from 36 s (16 atoms, 45 k-points, 5 steps) to 2.2 min (32 atoms, 25 k-points, 6 steps) on 16 vCPUs (AMD EPYC), summing to 6.5 min.", "r²SCAN+rVV10 single point, 8 runs: from 31 s (8 atoms, 832 k-points) to 95 s (32 atoms, 52 k-points, cell with vacuum) on 16 vCPUs (AMD EPYC), summing to 6.8 min.", "r²SCAN+rVV10 single point, 2 runs (4 atoms, 1,638 k-points): 97 s to 1.7 min each on 4 vCPUs (AMD EPYC).", "r²SCAN+rVV10 single point with band energies, 4 runs (cell with vacuum): from 48 s (16 atoms, 104 k-points, bands at 26 k-points) to 2.5 min (32 atoms, 49 k-points, bands at 20 k-points) on 16 vCPUs (AMD EPYC), summing to 5.7 min.", "Together these used 6.3 vCPU-hours.", "These runs were for 5 cuts of its faces together."]}}